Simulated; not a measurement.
{"defect": "interstitial F", "place": "7.9 Å from the electrode's outer plane at interface 1, in the orthorhombic Hf₀.₅Zr₀.₅O₂", "stack": "orthorhombic Hf₀.₅Zr₀.₅O₂ between TiN(111) electrodes with 5.6 more O per nm²", "series": ["Interstitial F, in a stack of orthorhombic Hf₀.₅Zr₀.₅O₂ between TiN(111) electrodes with 5.6 more O per nm², by its depth", "Interstitials in the middle of the oxide, in a stack of orthorhombic Hf₀.₅Zr₀.₅O₂ between TiN(111) electrodes with 5.6 more O per nm², by the element", "Interstitial F in the middle of the oxide, for orthorhombic Hf₀.₅Zr₀.₅O₂ between electrodes, by the electrode"], "model": "The clean cell has 374 atoms and an area of 160 Å², with sides of 15.2 and 10.5 Å. It repeats the electrode and the oxide with no vacuum, so it's a shorted capacitor with two interfaces, whose outer planes of metal are 18.1 Å apart. The electrode is 7 atomic planes of rock-salt TiN(111), ending in Ti. It's strained by +1.6% and +1.3% in the plane, to fit the oxide, which has r²SCAN's lattice. The oxide has 9 O atoms beyond its formula for each interface. Its interior is polarised across the layers, from interface 2 towards interface 1, and its planes of Hf and Zr alternate. From interface 1 to 2, its planes of 12 cations have 20, 24, 25, 24, 24, 24 and 21 O atoms before, between and after them. The oxide's first layer at interface 1 is polarised the other way, which makes a head-to-head wall about 5 Å in, with an extra O atom. The learned potential PET-MAD annealed its faces from 2200 K, with springs that kept the electrode whole and the layers from mixing. r²SCAN took the lowest of 3 such stacks, tried 14 local disturbances on it (none of the last round lowered it by over 0.06 eV), and relaxed its atoms and period. It is one model, and a real interface has many structures. The Zr atoms at the head-to-head wall can trap electrons, which then count in the charge state of a defect beside them.", "method": "Plane-wave PAW DFT, with waves that fade out about a cutoff of 510 eV and end at 561, a shifted 2×2×1 k-mesh and 0.2 eV of Gaussian smearing, extrapolated to none. The meta-GGA r²SCAN and the screened hybrid HSE06 each relaxed all the atoms, and the meta-GGA LAK is a single point on r²SCAN's structures. Each functional's last run had a search for lower electronic states, and a free spin unless a note says otherwise. A hybrid gives the oxide the widest gap of these, and is the least suited to the metal. The learned potential PET-MAD relaxed 29 starts at this site. r²SCAN relaxed 3 of the resulting forms, and then the lowest with its ions moved as for a higher and a lower charge. HSE06 began from r²SCAN's lowest, from any near rival of another charge, and with those moves if a level lay near the Fermi level. Before r²SCAN's lowest form was chosen, another learned potential relaxed 64 distortions of the best so far, which gave no new form to try. The lattice is the clean stack's. Every formation energy includes r²SCAN's step to a 4×4×1 mesh, which is +0.00 eV. The oxide's band edges are its bulk's in the same functional, lined up by the potential at its inner atoms. The cell is neutral, so any charge on the defect comes from the electrodes, whose Fermi level sets it. Every value is for this cell's 6.3 × 10¹³ defects per cm², with no correction to a lone defect. Inside the oxide that density favours smaller charges, lowers a positive defect's levels and raises a negative one's. No value has vibrations or temperature.", "known_errors": "Against 10 measured barriers for electrons, in stacks with stoichiometric interfaces, HSE06 was 1.34 eV off on average (42% of their size), mostly too low. That failed our check, as it did no better between like cases than predicting no change. Against 8 measured barriers for electrons, in stacks with oxidised interfaces, HSE06 was 0.80 eV off on average (25% of their size), mostly too low. That failed our check, as it did no better between like cases than predicting no change. A defect's shift of the barrier had the measured sign in 9 of 9 cases in HSE06, as a median over sites, though 7 of those medians were under 0.1 eV. No formation energy or size of a shift was checked. Where this model's barriers differ from a real gate's, a defect inside the oxide can take another charge there, and its energy differs by about its charge times that. In r²SCAN, doubling the cell's area (at one k-point) lowered the formation energies of charged defects inside the oxide by 0.07 to 0.21 eV in HfO₂ (four cases, averaging 3.5% of their mean size) and by 0.4 to 0.5 eV in SiO₂ (three, 23%). It moved two in amorphous Al₂O₃ by −0.1 and +0.7 eV, the second of which had rebuilt the small cell's glass, and two at an interface by up to 0.06 eV. A harder search, from other random starts, agreed within 0.02 eV in 22 of 23 sampled cases, and lowered one O vacancy in a glass by 1.4 eV (23%). Both used only PET-MAD. Further starts from another learned potential lowered 5 of 50 cases by over 0.1 eV, by a median of 0.4 eV (19%) and up to 4.8, and the method says whether this case had those. No search annealed, so a lower form can still be missed, above all in a glass.", "notes": ["In LAK and r²SCAN the oxide's inner atoms hold a little charge at the Fermi level, in the tails of the electrode's states or in states of their own.", "The clean oxide has filled states of its own in its gap, 1.1 eV under the Fermi level in r²SCAN.", "With a free spin HSE06 makes a false magnet of this electrode (0.19 μB on its average atom), so its values here have no spin.", "Only places within 3 to 4 Å of one void were tried."], "conventions": "A formation energy exchanges atoms with F₂ molecules. Edges and peaks count from the Fermi level, and the near atoms' places from the defect, with z rising through the oxide from interface 1 to 2. The barrier runs from the Fermi level to the oxide's conduction edge, and HSE06's is for its own relaxed stack. The bands' shift fades towards a far electrode because the two are shorted. A peak is one in the density of Kohn–Sham states on the oxide's atoms near the defect, between −5 and +2.8 eV, and isn't a charge transition level. An orbital of both spins that lay wholly on those atoms would count as two states. The defect's charge state counts from the clean site, and is inferred from the count of electrons, the spin and the electrode's gain of Bader electrons, where those agree. Other charge states are given if they were found within 0.7 eV in r²SCAN, or 0.35 in HSE06. The electrode's gain is a tenth to four fifths of the charge, since the oxide's polarisation offsets part of it, and its outer layer can take part.", "formation_energy_eV": {"HSE06": -4.05, "LAK": -4.34, "r²SCAN": -4.29}, "inferred_charge_state": {"HSE06": "−1", "LAK": "−1", "r²SCAN": "−1"}, "electron_barrier_of_the_clean_interface_eV": {"HSE06": 0.44, "LAK": 0.12, "r²SCAN": 0.15}, "agreement_of_the_functionals": {"formation_energy": "the same sign in all, with a spread of 0.29 eV, or 7% of its mean size"}, "relaxed_structure": {"HSE06": {"bonds_angstrom": {"F375": {"Hf229": 2.16, "Hf232": 2.22, "Zr268": 2.32}}, "broken_bonds_angstrom": {"O220–Hf229": 3.19}, "largest_move_of_a_host_atom_angstrom": {"within 5 Å": 0.86, "beyond": 0.11}, "near_atoms_angstrom": {"F375": [0.0, 0.0, 0.0], "Hf229": [-0.69, 2.04, -0.19], "Hf232": [2.12, -0.61, -0.28], "O220": [1.16, 0.16, -1.98], "Zr268": [-0.54, -0.24, 2.25], "O256": [1.22, -1.1, 1.7], "O255": [0.31, 1.64, 1.7], "O242": [-2.07, 0.79, 1.04], "O205": [-1.92, 0.83, -1.54], "O245": [-1.59, -1.91, 0.97], "O219": [1.07, -2.34, -0.84], "O210": [-1.55, -1.68, -1.59], "Hf228": [-2.92, -0.67, -0.3], "Zr196": [-0.55, -0.16, -2.97], "O217": [1.08, 2.78, -0.84], "O246": [3.07, 0.8, 0.97], "Hf230": [-0.66, -3.28, -0.33]}}, "r²SCAN": {"bonds_angstrom": {"F375": {"Hf229": 2.17, "Hf232": 2.22, "Zr268": 2.32}}, "broken_bonds_angstrom": {"O220–Hf229": 3.2}, "largest_move_of_a_host_atom_angstrom": {"within 5 Å": 0.88, "beyond": 0.12}}}, "electrons": {"HSE06": {"oxide_edges_nearest_the_defect_in_the_clean_stack_eV": {"valence": -4.9, "conduction": 0.67}, "those_edges_as_the_layer_of_defects_shifts_them_eV": {"valence": -4.8, "conduction": 0.76}, "peaks_that_it_adds_in_that_gap": "none found", "bader_electrons_gained_by_the_electrode": -0.42, "bader_charges": {"F375": -0.81, "Hf229": 2.74, "Hf232": 2.8, "Zr268": 2.75}, "their_changes_from_the_clean_stack": {"Hf229": 0.04, "Hf232": 0.02, "Zr268": 0.01}, "shift_of_the_oxide's_bands_eV_by_distance_from_that_interface": {"4 Å": 0.08, "6 Å": 0.09, "9 Å": 0.1, "12 Å": 0.11, "15 Å": 0.07}}, "LAK": {"oxide_edges_nearest_the_defect_in_the_clean_stack_eV": {"valence": -4.2, "conduction": 0.38}, "those_edges_as_the_layer_of_defects_shifts_them_eV": {"valence": -4.11, "conduction": 0.47}, "peaks_that_it_adds_in_that_gap": "none found", "bader_electrons_gained_by_the_electrode": -0.37, "bader_charges": {"F375": -0.81, "Hf229": 2.75, "Hf232": 2.8, "Zr268": 2.74}, "their_changes_from_the_clean_stack": {"Hf229": 0.03, "Hf232": 0.02, "Zr268": 0.01}, "spin_on_the_near_atoms_muB": 0.0, "shift_of_the_oxide's_bands_eV_by_distance_from_that_interface": {"4 Å": 0.07, "6 Å": 0.08, "9 Å": 0.1, "12 Å": 0.1, "15 Å": 0.06}}, "r²SCAN": {"oxide_edges_nearest_the_defect_in_the_clean_stack_eV": {"valence": -4.05, "conduction": 0.4}, "those_edges_as_the_layer_of_defects_shifts_them_eV": {"valence": -3.96, "conduction": 0.49}, "peaks_that_it_adds_in_that_gap": "none found", "bader_electrons_gained_by_the_electrode": -0.36, "bader_charges": {"F375": -0.8, "Hf229": 2.69, "Hf232": 2.75, "Zr268": 2.7}, "their_changes_from_the_clean_stack": {"Hf229": 0.04, "Hf232": 0.02, "Zr268": 0.01}, "spin_on_the_near_atoms_muB": 0.0, "shift_of_the_oxide's_bands_eV_by_distance_from_that_interface": {"4 Å": 0.07, "6 Å": 0.08, "9 Å": 0.1, "12 Å": 0.1, "15 Å": 0.06}}}, "run_times": ["search of the defect's forms with the learned potential PET-MAD (375 atoms): 482 s on 16 vCPUs (Intel Xeon).", "relaxation with r²SCAN, 6 runs (374 to 375 atoms): 123 to 3,792 s each on 32 vCPUs (AMD EPYC, AMD EPYC 9755, Intel Xeon).", "single point with r²SCAN, 4 runs (374 to 375 atoms): 602 to 2,161 s each on 32 vCPUs (AMD EPYC, AMD EPYC 9755).", "relaxations with a learned potential, and not DFT (375 atoms): 16 s on one shared H100.", "single point with HSE06, 3 runs (374 atoms): 132 to 2,319 s each on one H200.", "relaxation with HSE06 (374 atoms): 85 s on one H100.", "relaxation with HSE06 (375 atoms): 2,642 s on 60 vCPUs (Intel Xeon).", "single point with HSE06 (375 atoms): 157 s on one H100.", "single point with LAK, 2 runs (374 to 375 atoms): 1,137 to 1,485 s each on 32 vCPUs (AMD EPYC, Intel Xeon)."]}